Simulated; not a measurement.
{"formula": "Ti3Mn2RuSi3", "space_group": "Amm2", "property": "surface energy and work function", "of": {"face": "(0 1 1)", "terminations": ["Mn, with Si at 0.44 Å beneath it as cut", "TiMnSi, with Ru at 1.42 Å beneath it as cut"]}, "method": {"name": "r²SCAN on a slab", "program": "dft", "known_error": "In our r²SCAN tests on four faces of Fe and Ni, work functions were 0.25 to 1.0 eV too low, and Fe's mean surface energy matched measurement; other magnets' are untested."}, "notes": ["The slab was started in the crystal's magnetic order, and no other was tried at the face.", "The surface stress is rough: in our test on one face of a metal, it went from 0.8 to 1.9 N/m with the mesh and the thickness.", "The moments are sizes, for each element's outermost atoms, however deep those lie. Each is within a sphere whose radius is about 0.4 of its atom's shortest bond, so a change in that bond at the face changes the value by that alone.", "The cut breaks 18.3 Ti–Mn (2.88 to 2.90 Å), 13.7 Mn–Si (2.35 to 2.47 Å), 13.7 Ti–Si (2.58 to 2.62 Å), 9.1 Ti–Ti (3.36 to 3.40 Å), 4.6 Mn–Mn (2.89 Å) and 4.6 Mn–Ru (2.85 Å) bonds per nm², for the two new faces together.", "The slab's two sides differ, so its energy and stress are their means, and any pair of numbers is in the order of the terminations.", "The slab is bare and stoichiometric. A learned potential (PET-OMat) chose its cut and starting positions, from which r²SCAN relaxed it, with its middle held. A reconstruction may have been missed, and no other thickness was tried.", "The remaining notes are on the crystal's structure and ground state.", "r²SCAN can give a metal moments that are too large, or that the real one lacks, and can choose the wrong order."], "values": {"mean_surface_energy_J_per_m2": 2.31, "work_function_eV": [4.22, 4.33], "mean_tensile_surface_stress_averaged_over_directions_N_per_m": 0.9, "outer_atoms_move_out_from_slab_middle_A": [{"Mn": 0.15}, {"Mn": 0.0, "Ti": -0.2, "Si": 0.12}], "moment_within_spheres_of_topmost_atoms_μB": [{"Mn": 4.12, "Ti": 0.25}, {"Mn": 3.21, "Ti": 0.66}], "their_moment_within_spheres_in_the_crystal_μB": [{"Mn": 2.31, "Ti": 0.01}, {"Mn": 2.31, "Ti": 0.41}]}, "structure": {"cell": {"a": 3.369, "b": 11.249, "c": 6.54}, "sites": [["Ti", "2a", 0, 0, 0], ["Ti", "4d", 0, 0.2084, 0.3851], ["Mn", "4e", 0.5, 0.1286, 0.7194], ["Ru", "2b", 0.5, 0, 0.3433], ["Si", "2a", 0, 0, 0.5993], ["Si", "4e", 0.5, 0.1659, 0.091]], "relaxed_in": "r²SCAN", "starting_structure": "a calculated one from the Open Quantum Materials Database", "slab": {"atoms": 36, "thickness_A": 11.3, "surface_cell": {"a": 3.37, "b": 13.01, "gamma": 90.0}}}, "ground_state": {"method": "r²SCAN", "program": "dft", "energy_above_hull_meV_per_atom": 30, "magnetic_order": "ferrimagnetic"}, "notes_on_the_results": {"notes": ["Another cut of this face gives 2.59 J/m², as the mean of its two sides."]}, "run_times": {"this_property": ["The learned potential PET-OMat, first guess at the structure, which DFT may not use (18 atoms): 10 s on 4 vCPUs (Intel Xeon).", "The learned potential PET-OMat, screening and relaxations of candidate slabs, 3 runs (at most 96 atoms): from 51 s (1 face) to 4.9 min (12 faces) on 16 vCPUs (AMD EPYC), summing to 7.6 min.", "r²SCAN relaxation in a fixed cell, 5 runs (spin-polarised, cell with vacuum): from 72 s (18 atoms, 66 k-points, 5 steps) to 8.9 min (90 atoms, 15 k-points, 7 steps) on 16 vCPUs, summing to 17 min.", "r²SCAN single point, 9 runs (spin-polarised): from 73 s (18 atoms, 918 k-points) to 8.4 min (90 atoms, 32 k-points, cell with vacuum) on 16 vCPUs, summing to 30 min.", "Together these used 14 vCPU-hours.", "These runs were for 5 cuts of its faces together."]}}